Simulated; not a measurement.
{"formula": "BaBi2B4O10", "space_group": "P2_1/c", "property": "point defect", "of": {"defect": "N on O's site", "site": ["O", "4e", 0.1264, 0.6641, 0.3996]}, "method": {"name": "r²SCAN supercell at one k-point, searched from several starting structures in PBEsol, corrected for its size, and set against HSE06's band edges", "program": "VASP 6.6.1, with our DFT code for the band edges and the permittivity, and pydefect 0.10.1 for the correction", "known_error": "Twenty-four acceptors' levels were 0.26 eV from measured ones on average, and mostly too deep; formation energies were 0.5 eV off for Schottky and Frenkel pairs, nearly all in halides, and a like calculation of neutral oxygen vacancies was 0.8 eV off."}, "notes": ["N₂ and O₂ are taken as no richer than at 1000 K and 1 bar, and all else is at 0 K.", "Only the nearest neighbours are listed, so longer bonds may be left out. In such a compound of Bi, HSE06's gap may be too wide as well as too narrow, and the levels' depths err with it. The edges' error also passes into the formation energies of charged states, and of those with a shallow or localised carrier.", "The remaining notes are on the crystal's structure and ground state.", "With spin–orbit coupling a gap in r²SCAN is usually too narrow, so it needn't be nearer the real one than the gap without."], "caution": "Some of these results are doubtful; see the notes after them.", "values": {"host_band_gap_eV": 4.7, "stable_charges": [0, -1], "further_charges_may_be_stable": true, "transition_levels": [{"charges": "0/-1", "above_valence_band_eV": 1.82, "below_conduction_band_eV": 2.88}], "formation_energy_with_fermi_level_at_valence_band_top_eV": {"0": 3.45, "-1": 5.27}, "formation_energy_with_fermi_level_in_mid_gap_eV": 2.92, "growth_for_these_energies": {"favours_the_defect": "most", "chemical_potentials_from_elements_at_0_K_eV": {"N": -1.03, "O": -2.31}, "in_equilibrium_with": ["elemental Bi", "N₂ gas at 1000 K and 1 bar", "solid BaB₄O₇ from the Materials Project"]}, "unpaired_electrons": {"0": 1, "-1": 0}, "capture_of_a_carrier": {"charge_before": 0, "captures": "electron", "zero_phonon_line_eV": 2.88, "relaxation_energy_eV": 1.22, "mean_phonon_energy_meV": 93, "huang_rhys_factor": null, "classical_barrier_to_nonradiative_capture_eV": 0.57, "emission_peak_if_radiative_eV": 1.66, "emission_width_at_300_K_eV": 0.81}}, "structure": {"cell": {"a": 10.173, "b": 6.392, "c": 12.491, "beta": 102.99}, "sites": [["Ba", "4e", 0.1276, 0.0936, 0.3765], ["Bi", "4e", 0.273, 0.6493, 0.6283], ["Bi", "4e", 0.4834, 0.178, 0.6169], ["B", "4e", 0.0063, 0.1094, 0.1048], ["B", "4e", 0.1971, 0.1292, 0.659], ["B", "4e", 0.2166, 0.5842, 0.3276], ["B", "4e", 0.3879, 0.2049, 0.8297], ["O", "4e", 0.0556, 0.5818, 0.6374], ["O", "4e", 0.0889, 0.2353, 0.5766], ["O", "4e", 0.1264, 0.6641, 0.3996], ["O", "4e", 0.1323, 0.0083, 0.73], ["O", "4e", 0.2733, 0.5024, 0.0966], ["O", "4e", 0.2874, 0.7272, 0.7982], ["O", "4e", 0.2889, 0.2124, 0.2257], ["O", "4e", 0.313, 0.0653, 0.8885], ["O", "4e", 0.4385, 0.124, 0.4054], ["O", "4e", 0.4959, 0.0965, 0.7901]], "relaxed_in": "r²SCAN", "starting_structure": "a calculated one from the Materials Project"}, "ground_state": {"method": "r²SCAN", "program": "our DFT code", "energy_above_hull_meV_per_atom": 0, "magnetic_order": "none"}, "notes_on_the_results": {"notes": ["Charges from +3 to −1 were calculated, in a supercell of 136 atoms whose images lie 12.0 Å apart. There, at one mean-value k-point, away from Γ, VASP relaxed 20 defect structures with PBEsol, and then, with r²SCAN, the best at each charge that the defect held. A relaxation stops, often at its first step in the second functional, once it is predicted to gain under 4 meV more in the first or 8 meV in the second, and that gain is counted. One that runs out of steps may have up to 50 meV left. The size correction (after Kumagai and Oba) uses a static permittivity of 11.1 to 16.0 by axis. Of three sites it is on the one that is lowest at a charge of −1, by 0.04 and 0.36 eV in PBEsol. Its other charges were started only there, and on another site its levels may differ. Of the ten sites that O has, only three were calculated.", "Aligned by the mean electrostatic potential, HSE06's valence-band top lies 0.59 eV below r²SCAN's, and its conduction-band bottom 0.22 eV above r²SCAN's, whose gap is 3.89 eV with the supercell's settings. These values leave out spin–orbit coupling, which narrows the ground state's gap by 0.41 eV. Unless it is said below, a deep level stays put while those edges move, so its depth changes by that edge's shift.", "No positive state was found to be stable in the gap (though the crossing (+2/0) lies only 0.08 eV inside the valence band).", "At a charge of −1, it has 2 B at 1.41 to 1.51 Å, where O had 2 B at 1.38 to 1.51 Å. At a charge of 0, with one unpaired electron and 69% of the atoms' spin on one N, it has 2 B at 1.45 to 1.55 Å, where O had 2 B at 1.38 to 1.51 Å.", "At a charge of +3 it or the atoms near it can rearrange, but the best such structure that was found misses being stable by 0.40 eV where it comes nearest: it has 2 B at 1.48 to 1.70 Å and 1 O at 1.58 Å, where O had 2 B at 1.38 to 1.51 Å, and lies 0.7 Å off the site, and one O atom has moved 1.3 Å towards the defect's site.", "At a charge of 0 the defect can capture an electron from the conduction-band bottom, which frees 2.88 eV. The atoms then move, by 5.0 amu^½ Å in mass-weighted distance, and give 1.22 eV to phonons, so the emission peaks at 1.66 eV. Of that relaxation, 0.35 eV is the correction for the cell's size, mostly for the ions' polarisation beyond it. The motion and its forces are only those within the cell. By the forces that set off that motion, the phonons' mean energy is 93 meV, and so the Huang–Rhys factor is 13. That makes the band 0.79 eV wide at half its height in the cold, and 0.81 eV at 300 K. The two states' parabolas cross 0.57 eV up, which is the classical barrier to capture without light. Any error in HSE06's gap passes into these energies. Stiff modes rule the phonons' mean energy, and far softer ones the atoms' motion, so that Huang–Rhys factor can't be trusted. The electron is taken from its band's edge, though by this method it first traps itself in this crystal, by 0.56 eV, which would lower the zero-phonon line by as much. In our tests in GaN, this method's emission peaks were 0.15 to 0.9 eV too low.", "These further numbers aren't settled. A state at a charge of +1 isn't counted, since a carrier is too loosely held for this method to be trusted on its energy. If it is counted, then by r²SCAN's own states, at +3, +2, +1, 0 and −1, (+1/0) lies 0.11 eV above the valence-band top. A carrier in a wide orbital is counted from its band edge there, and moves with it from r²SCAN to HSE06. The energy of so spread a hole depends on the cell. At its one k-point, the perfect crystal's highest filled level lies 0.02 eV below the valence-band top.", "These numbers aren't settled, and are only for information. With the Fermi level at the valence-band top, the formation energy came out at 3.86 eV at a charge of +3 and 3.61 eV at +2.", "The remaining notes are on the crystal's structure and ground state.", "The ground state's band edges weren't searched for again with spin–orbit coupling, so its gap with that may be too wide.", "Without spin–orbit coupling, a wide gap in r²SCAN of an oxide of Bi is typically within about 10% of the measured edge of absorption."]}, "run_times": {"this_property": ["Our DFT code, r²SCAN single point (68 atoms, 18 k-points): 20 s on 16 vCPUs (AMD EPYC).", "Our DFT code, HSE06 single point with band energies (68 atoms, 12 k-points, bands at 2 k-points): 6.1 min on 32 vCPUs (AMD EPYC).", "Our DFT code, r²SCAN single point with band energies (68 atoms, 30 k-points, bands at 4 k-points): 18 s on 16 vCPUs (AMD EPYC).", "Our DFT code, r²SCAN DFPT Γ-point phonons, permittivity and Born charges with their ground state (68 atoms, 18 k-points, further k-points of its own for the field's response): 7.0 min on 16 vCPUs (AMD EPYC).", "pydefect, finite-size charge corrections, 26 runs: 2 to 6 s each on 4 vCPUs (AMD EPYC), summing to 80 s.", "Its runs, timed or not, include those on the perfect crystal, and any on an element, but not those behind its hull of competing phases."]}}